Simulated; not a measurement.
{"formula": "Tl3AsS4", "space_group": "Pnma", "property": "relaxed structure and ground state", "method": {"name": "PBE", "program": "dft", "in_general": "The crystal is relaxed with density functional theory in a plane-wave PAW code, using PBE, a GGA functional, with spin. DFT starts from a learned potential's guess (PET-MAD or PET-OMat) where that lies near the starting structure, and from the starting structure too where the guess goes far. A few collinear magnetic orders are tried wherever a moment survives, and the relaxation keeps the starting symmetry unless such an order lowers it. All this is at 0 K, for perfectly ordered crystals, without zero-point energy, spin–orbit coupling, a Hubbard U or long-range dispersion forces.", "caveats": ["Spin–orbit coupling, which is left out, may narrow this gap. In our tests on 202 insulators with thallium, pooled over methods from PBE and r²SCAN to hybrids and G₀W₀, it took 0.15 eV off the gap in the median, and up to 1.0."]}, "structure": {"cell": {"a": 9.307, "b": 11.143, "c": 9.349}, "sites": [["Tl", "4c", 0.0942, 0.25, 0.106], ["Tl", "8d", 0.0752, 0.5563, 0.3055], ["As", "4c", 0.2184, 0.25, 0.5267], ["S", "4c", 0.1888, 0.25, 0.7622], ["S", "4c", 0.5035, 0.25, 0.0686], ["S", "8d", 0.1593, 0.5892, 0.9672]], "relaxed_in": "PBE", "starting_structure": "a measured one from the Crystallography Open Database", "before_relaxation": {"space_group": "Pnma", "cell": {"a": 8.894, "b": 10.855, "c": 9.079}, "sites": [["Tl", "4c", 0.1163, 0.25, 0.1094], ["Tl", "8d", 0.0612, 0.5494, 0.3042], ["As", "4c", 0.2193, 0.25, 0.5256], ["S", "4c", 0.194, 0.25, 0.7662], ["S", "4c", 0.496, 0.25, 0.068], ["S", "8d", 0.1557, 0.5869, 0.9646]]}}, "values": {"volume_Å3_per_atom": 30.3, "density_g_per_cm3": 5.59, "formation_energy_eV_per_atom": -0.304, "band_gap_eV": 1.7, "least_direct_gap_eV": 1.77, "magnetic_order": "none"}, "measured": ["Measured at an unlisted temperature: a = 8.894 Å, b = 10.855 Å and c = 9.079 Å (Wilson et al., American Mineralogist 78, 1096, 1993; COD 9001566). The relaxed volume is 10.6% larger. In the measured cell, the relaxed fractional coordinates put every atom within 0.20 Å of its measured place."], "notes_on_the_results": {"notes": ["Relaxed Tl₃AsS₄: space group Pnma, 32 atoms in the primitive cell, 30.30 Å³ per atom, 5.59 g/cm³", "Neighbours: Tl1 has 4 S (2 at 3.04, 1 at 3.16 and 1 at 3.33 Å) [TlS₄, with angles of 72, 89, 91 and 180°; 1 more S at 3.83 Å]. Tl2 has 7 S at 3.11 to 3.73 Å [1 more S at 4.43 Å]. As has 4 S (3 at 2.19 and 1 at 2.22 Å) [AsS₄ tetrahedron]. S1 has 1 As at 2.22 Å and 5 Tl (2 at 3.11 and 3 at 3.33 Å). S2 has 1 As at 2.19 Å and 5 Tl (1 at 3.16, 2 at 3.35 and 2 at 3.67 Å). S3 has 1 As at 2.19 Å and 3 Tl (1 at 3.04, 1 at 3.28 and 1 at 3.32 Å). The shortest Tl–As distance is 3.71 Å and Tl–Tl 3.89 Å.", "Formation energy: −0.304 eV per atom, from hcp Tl (space group P6_3/mmc), grey As (space group R-3m) and orthorhombic S₈ (space group Fddd).", "Magnetism: no moments survive from a start with parallel spins.", "Band gap (PBE): 1.70 eV, indirect, from the zone-boundary point k = (0, 0, 0.5) to a point near k = (0.2, 0, 0). The least direct gap is 1.77 eV, at a point near k = (0.17, 0, 0). Spin–orbit coupling, which is left out, may narrow this gap. In our tests on 202 insulators with thallium, pooled over methods from PBE and r²SCAN to hybrids and G₀W₀, it took 0.15 eV off the gap in the median, and up to 1.0. Here k is in the reciprocal axes of the conventional cell."]}, "run_times": {"this_calculation": ["The learned potential PET-MAD, first guess at the structure, which DFT may not use (32 atoms): 12 s on 4 vCPUs (Intel Xeon).", "PBE single point (32 atoms, 18 k-points, spin-polarised): 30 s on 4 vCPUs (AMD EPYC).", "PBE relaxation, 2 runs (32 atoms): 11 s (54 k-points, 2 steps) and 20 s (18 k-points, 8 steps) on 16 vCPUs (AMD EPYC).", "PBE single point with band energies, 3 runs (32 atoms, 18 k-points): from 9 s (bands at 10 k-points) to 15 s (bands at 49 k-points) on 16 vCPUs (AMD EPYC), summing to 35 s.", "PBE single point with band energies (32 atoms, 18 k-points, bands at 4 k-points): 15 s on 4 vCPUs (AMD EPYC).", "Together these used 21 vCPU-minutes."]}}